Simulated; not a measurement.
{"formula": "HoB12", "space_group": "Fm-3m", "property": "surface energy and work function", "of": {"face": "(1 1 0)", "terminations": ["HoB2, with 5 B at 0.89 Å beneath it as cut", "5 B, with 5 B at 0.87 Å beneath it as cut"]}, "method": {"name": "r²SCAN on a slab", "program": "our DFT code", "known_error": "In our r²SCAN tests, work functions were 0.2 eV too low on average and up to 0.7 (37 faces of 16 crystals), and five elements' mean surface energies within 21% of measurement; compounds' are untested."}, "notes": ["The surface stress is rough: in our test on one face of a metal, it went from 0.8 to 1.9 N/m with the mesh and the thickness.", "The slab's two sides differ, so its energy and stress are their means, and any pair of numbers is in the order of the terminations.", "The slab is bare and stoichiometric. A learned potential (PET-OMat) chose its cut and starting positions, from which r²SCAN relaxed it, with its middle held. A reconstruction may have been missed, and no other thickness was tried.", "The remaining notes are on the crystal's structure and ground state.", "Ho is calculated as trivalent, with its 4f electrons held in the core, so their moment and levels are left out. Its PAW file is pslibrary's, regenerated with an added f projector that was set by agreement with VASP."], "values": {"mean_surface_energy_J_per_m2": 3.0, "work_function_eV": [3.51, 5.26], "mean_tensile_surface_stress_averaged_over_directions_N_per_m": 1.7, "outer_atoms_move_out_from_slab_middle_A": [{"Ho": -0.08, "B": -0.33}, {"B": {"least": -0.39, "greatest": -0.07}}]}, "measured": ["Measured on HoB12 (phase not stated): work function 4.43 eV (compact sample, effective value at 1900 K, thermionic emission)."], "structure": {"cell": {"a": 7.475}, "sites": [["Ho", "4a", 0, 0, 0], ["B", "48i", 0.5, 0.169, 0.169]], "relaxed_in": "r²SCAN", "starting_structure": "a calculated one from the Materials Project", "slab": {"atoms": 52, "thickness_A": 10.6, "surface_cell": {"a": 5.29, "b": 7.48, "gamma": 90.0}}}, "ground_state": {"method": "r²SCAN", "program": "our DFT code", "energy_above_hull_meV_per_atom": 0, "magnetic_order_without_4f_moments": "none"}, "notes_on_the_results": {"notes": ["Relaxing forms new B–B bonds of 1.77 Å in place of severed ones.", "The cut breaks 35.4 Ho–B (2.78 Å) and 22.8 B–B (1.71 to 1.79 Å) bonds per nm², for the two new faces together.", "Another cut of this face gives 2.68 J/m²."]}, "run_times": {"this_property": ["The learned potential PET-OMat, first guess at the structure, which DFT may not use (13 atoms): 9 s on 4 vCPUs (AMD EPYC).", "The learned potential PET-OMat, screening and relaxations of candidate slabs, 3 runs (at most 112 atoms): from 92 s (1 face) to 5.0 min (7 faces) on 16 vCPUs (AMD EPYC), summing to 8.6 min.", "Our DFT code, r²SCAN relaxation in a fixed cell, 4 runs (cell with vacuum): from 16 s (39 atoms, 49 k-points, 6 steps) to 70 s (104 atoms, 21 k-points, 8 steps) on 16 vCPUs (AMD EPYC), summing to 3.3 min.", "Our DFT code, r²SCAN single point, 6 runs: from 13 s (39 atoms, 121 k-points, cell with vacuum) to 80 s (104 atoms, 44 k-points, cell with vacuum) on 16 vCPUs (AMD EPYC), summing to 5.0 min.", "Our DFT code, r²SCAN single point, 2 runs (13 atoms): 43 s (1,936 k-points) and 86 s (2,200 k-points) on 4 vCPUs (AMD EPYC).", "Together these used 4.7 vCPU-hours.", "These runs were for 4 cuts of its faces together."]}}